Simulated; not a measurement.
{"formula": "La2Hf2O7", "space_group": "Fd-3m", "property": "point defect", "of": {"defect": "N on O's site", "site": ["O", "8a", 0.125, 0.125, 0.125]}, "method": {"name": "r²SCAN supercell at one k-point, searched from several starting structures in PBEsol, relaxed in VASP, given its energies by single points in our DFT code, corrected for its size, and set against HSE06's band edges", "program": "VASP 6.6.1 for the supercells' structures, with our DFT code for their energies, our DFT code for the band edges and the permittivity, and pydefect 0.10.1 for the correction", "known_error": "Twenty-four acceptors' levels were 0.26 eV from measured ones on average, and mostly too deep; formation energies were 0.5 eV off for Schottky and Frenkel pairs, nearly all in halides, and a like calculation of neutral oxygen vacancies was 0.8 eV off. All those tests but the oxygen vacancies' had VASP's energies for the supercells, and not our DFT code's. The cells weren't relaxed again in our DFT code, which would usually change the energies only slightly. A capture's relaxation and emission peak are more sensitive to that."}, "notes": ["The remaining notes are on the crystal's structure and ground state.", "The gap in r²SCAN is typically 20 to 30% too narrow, by our tests."], "caution": "Some of these results are doubtful; see the notes after them.", "structure": {"origin_choice": 2, "cell": {"a": 10.773}, "sites": [["La", "16c", 0, 0, 0], ["Hf", "16d", 0.5, 0.5, 0.5], ["O", "8a", 0.125, 0.125, 0.125], ["O", "48f", 0.42, 0.125, 0.125]], "relaxed_in": "r²SCAN", "starting_structure": "a calculated one from the Materials Project"}, "values": {"host_band_gap_eV": 5.98, "stable_charges": null, "transition_levels": [{"charges": "+3/+2", "above_valence_band_eV": null, "below_conduction_band_eV": null}, {"charges": "+2/+1", "above_valence_band_eV": null, "below_conduction_band_eV": null}, {"charges": "+1/0", "above_valence_band_eV": null, "below_conduction_band_eV": null}, {"charges": "0/-1", "above_valence_band_eV": 1.53, "below_conduction_band_eV": 4.46}], "formation_energy_with_fermi_level_at_valence_band_top_eV": {"+3": null, "+2": -0.24, "+1": null, "0": 2.57, "-1": 4.09}, "formation_energy_with_fermi_level_in_mid_gap_eV": 1.1, "growth_for_these_energies": {"favours_the_defect": "most", "chemical_potentials_from_elements_at_0_K_eV": {"N": -1.03, "O": -4.43}, "in_equilibrium_with": ["N₂ gas at 1000 K and 1 bar", "solid La₂O₃ from the Materials Project", "solid LaHf₃N₅ from our own calculations"]}, "unpaired_electrons": {"+3": null, "+2": 1, "+1": 0, "0": 1, "-1": 0}, "capture_of_a_carrier": {"charge_before": 0, "captures": "electron", "zero_phonon_line_eV": 4.46, "relaxation_energy_eV": 0.88, "mean_phonon_energy_meV": 55, "huang_rhys_factor": 16.1, "classical_barrier_to_nonradiative_capture_eV": 3.62, "emission_peak_if_radiative_eV": 3.57, "emission_width_at_300_K_eV": 0.58}}, "ground_state": {"method": "r²SCAN", "program": "our DFT code", "energy_above_hull_meV_per_atom": 0, "magnetic_order": "none"}, "notes_on_the_results": {"notes": ["Charges from +3 to −1 were calculated, in a supercell of 88 atoms whose images lie 10.8 Å apart. There, at one mean-value k-point, away from Γ, VASP relaxed 19 defect structures with PBEsol, and then, with r²SCAN, the best at each charge that the defect held. A relaxation stops, often at its first step in the second functional, once it is predicted to gain under 4 meV more in the first or 8 meV in the second, and that gain is counted. One that runs out of steps may have up to 50 meV left. The size correction (after Kumagai and Oba) uses a static permittivity of 27. Of two sites it is on the one that is lowest at a charge of −1, by 0.04 eV in PBEsol. Its other charges were started only there, and on another site its levels may differ.", "Aligned by the mean electrostatic potential, HSE06's valence-band top lies 0.73 eV below r²SCAN's, and its conduction-band bottom 0.39 eV above r²SCAN's, whose gap is 4.86 eV with the supercell's settings. These values leave out spin–orbit coupling, which narrows the ground state's gap by 0.06 eV. Unless it is said below, a deep level stays put while those edges move, so its depth changes by that edge's shift.", "The formation energies and levels are from single points in our DFT code with r²SCAN, at the same k-point, on the structures that VASP relaxed: the perfect cell's and the defect's at charges of +3, +2, +1, 0 and −1. The elements' energies are our DFT code's too, as the chemical potentials are. The structures, the spins, the orbitals that decide which states count and the relaxation that follows a capture are VASP's. So are r²SCAN's own gap and band edges above, and the energy by which the perfect crystal traps a carrier, which therefore compares only roughly with the energies here.", "At a charge of −1, it has 4 La at 2.29 Å, where O had 4 La at 2.33 Å. At a charge of 0, with one unpaired electron and 67% of the atoms' spin on one N, it has 4 La at 2.22 to 2.41 Å, where O had 4 La at 2.33 Å. At a charge of +2, with one unpaired electron and 86% of the atoms' spin on one N and one O, it has 1 O at 1.35 Å and 4 La at 2.38 to 2.48 Å, where O had 4 La at 2.33 Å, and one O atom has moved 2.1 Å towards the defect's site. At a charge of +3, it has 1 O at 1.27 Å and 2 La at 2.48 Å, where O had 4 La at 2.33 Å (of which 2 La are now 2.57 Å away), and lies 0.3 Å off the site, and one O atom has moved 1.6 Å towards the defect's site.", "At a charge of 0 the defect can capture an electron from the conduction-band bottom, which frees 4.46 eV. The atoms then move, by 1.8 amu^½ Å in mass-weighted distance, and give 0.88 eV to phonons, so the emission peaks at 3.57 eV. Of that relaxation, 0.34 eV is the correction for the cell's size, mostly for the ions' polarisation beyond it. The motion and its forces are only those within the cell. By the forces that set off that motion, the phonons' mean energy is 55 meV, and so the Huang–Rhys factor is 16. That makes the band 0.52 eV wide at half its height in the cold, and 0.58 eV at 300 K. The two states' parabolas cross 3.6 eV up, which is the classical barrier to capture without light. Any error in HSE06's gap passes into these energies. Stiff modes rule the phonons' mean energy, so the Huang–Rhys factor is a lower bound. The electron is taken from its band's edge, though by this method it first traps itself in this crystal, by perhaps 0.65 eV, which would lower the zero-phonon line by as much. In our tests in GaN, this method's emission peaks were 0.15 to 0.9 eV too low.", "Much of the conduction-band bottom lies on La, whose 4f levels r²SCAN misplaces, so the defect's levels are less sure than usual.", "The closed shell at a charge of +1 came out unstable beside a stable open one, from whose structure it wasn't started. So a lower form or spin of it may have been missed, and its energy and levels aren't settled.", "These numbers aren't settled, and are only for information. With the Fermi level at the valence-band top, the formation energy came out at 1.37 eV at a charge of +1. Counted from the valence-band top, the runs put the level (+2/0) at 1.41 eV.", "N₂ and O₂ are taken as no richer than at 1000 K and 1 bar, and all else is at 0 K. With the Fermi level near enough to the valence-band top, or less than 1.89 eV below the conduction-band bottom, its energy is below zero, so it would form until it had pushed the Fermi level back.", "By this method, the last hole at a charge of +3 is bound hardly more deeply, if at all, than one that traps itself in the perfect crystal, which gains 0.57 eV with its self-interaction avoided. So it may belong or pass to the host, and that charge may not be stable. Its structure at a charge of +1 isn't described here, and may differ by bonds that are broken or made. Only the nearest neighbours are listed, so longer bonds may be left out. HSE06 often makes so wide a gap too narrow, by a few tenths of an eV or, in the widest, by over 2 eV, so levels may lie further from one edge or both than is given, and one just inside the true gap may be missed. The edges' error also passes into the formation energies of charged states, and of those with a shallow or localised carrier.", "With two or more holes, this defect may have a lower structure than the search found, since the atoms around it can then bond or move in more ways than were tried. So the values that this is likeliest to change aren't given, and the others are for the structures that were found.", "The remaining notes are on the crystal's structure and ground state.", "Learned potentials relaxed some other structures of this formula and put them higher, and DFT didn't calculate them, so one may still be lower."]}, "run_times": {"this_property": ["Our DFT code, HSE06 single point with band energies (22 atoms, 16 k-points, bands at 1 k-point): 55 s on 16 vCPUs (AMD EPYC).", "Our DFT code, r²SCAN single point with band energies (22 atoms, 4×4×4 k-mesh, bands at 4 k-points): 9 s on 4 vCPUs (AMD EPYC).", "Our DFT code, r²SCAN DFPT Γ-point phonons, permittivity and Born charges with their ground state (22 atoms, 3×3×3 k-mesh, further k-points of its own for the field's response): 45 s on 16 vCPUs (AMD EPYC).", "pydefect, finite-size charge corrections, 22 runs: 2 to 3 s each on 4 vCPUs, summing to 58 s.", "Our DFT code, r²SCAN single point, 6 runs (88 atoms, 1 k-point): from 89 s (charged cell) to 4.0 min (spin-polarised) on 4 vCPUs (Intel Xeon), summing to 13 min.", "Its runs, timed or not, include those on the perfect crystal, and any on an element, but not those behind its hull of competing phases."]}}